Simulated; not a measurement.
{"formula": "RaLaCrTiO6", "space_group": "F-43m", "property": "refractive index and optical absorption", "method": {"name": "r²SCAN+U by independent particles, moved to HSE06's gap, without excitons, local fields, phonons or spin–orbit coupling", "program": "dft", "known_error": "We have no test on magnets, and in our tests on 54 other crystals with direct gaps over 1.2 eV, it missed the refractive index measured below the gap by 3% on average."}, "notes": ["In a magnet one shift for all transitions is crude, and those within an ion's own shell, which colour many such crystals, are missing. Its magnetic order, with its orbitals, has less symmetry than the given structure, and so adds to any difference between polarisations. Domains, or warmth, would average that part out. r²SCAN+U misplaces the f levels of La, so the transitions from or to them are unreliable.", "The onsets share the error of HSE06's gap. In our tests on 44 magnetic insulators of 3d metals, HSE06 missed the measured gap, mostly an edge of absorption, by 0.7 eV on average, and was usually too wide.", "The remaining notes are on the crystal's structure and ground state.", "Nearly all the compounds of Ra from which the hull is built are copies of like elements' compounds, so a missing competing phase is likelier than usual.", "In our tests on oxides, the gap in r²SCAN with a U missed measured ones by 0.5 eV on average, and was about as often too wide as too narrow.", "r²SCAN+U can choose the wrong magnetic order, or give one to a crystal that really has none."], "caution": "Some of these results are doubtful; see the notes after them.", "structure": {"cell": {"a": 7.941}, "sites": [["Ra", "4a", 0, 0, 0], ["La", "4b", 0.5, 0.5, 0.5], ["Cr", "4c", 0.25, 0.25, 0.25], ["Ti", "4d", 0.75, 0.75, 0.75], ["O", "24g", 0.5019, 0.25, 0.25]], "relaxed_in": "r²SCAN+U (U = 1 eV on Cr and 1.4 eV on Ti)", "starting_structure": "a guess, made by putting other elements into another crystal's structure, with its cell estimated from like compounds, by learned potentials and a fit to DFT's volumes"}, "values": {"refractive_index_at_long_wavelengths": 2.28, "electronic_permittivity": 5.18, "refractive_index_at_589_nm": 2.36, "abbe_number": 21, "onset_of_direct_absorption_at_1_per_μm_eV": 4.06, "onset_above_band_gap_eV": 0.68, "onset_of_direct_absorption_at_10_per_μm_eV": 4.14, "direct_absorption_at_589_nm_per_μm": 0, "efficiency_of_an_ideal_solar_cell_0.5_μm_thick_by_direct_absorption_percent": 0.1}, "ground_state": {"method": "r²SCAN+U", "program": "dft", "energy_above_hull_meV_per_atom": 64, "magnetic_order": "antiferromagnetic"}, "notes_on_the_results": {"notes": ["Every transition is moved up by 1.14 eV, which makes the least direct gap 3.53 eV, as in HSE06. The band gap in HSE06 is 3.38 eV, and without phonons nothing is absorbed between the two.", "The transition across r²SCAN+U's least direct gap is forbidden or nearly so: its Kane energy 2|p|²/m is under 0.01 eV. The first transition at that point whose mean Kane energy is 1 eV or more lies 0.65 eV higher.", "Direct absorption that is under 1 per μm, but can still matter in a thick piece, begins at the least direct gap of 3.53 eV.", "The polarisations' onsets lie close together: their spread, from where one reaches 1 per μm to where all do, is 0.04 eV.", "Up to 11 eV, the mean ε₂, smoothed by 0.1 eV, has peaks of 4.5 at 4.3 eV, 8.1 at 5.9 eV and 6.1 at 8.1 eV.", "The order of its spins splits polarisations that the given structure makes alike, so the spread of the onsets is unsure, and the birefringence may owe something to that order."]}, "run_times": {"this_property": ["HSE06 single point with band energies (20 atoms, 32 k-points, bands at 1 k-point, spin-polarised): 36 s on 32 vCPUs (Intel Xeon).", "r²SCAN+U single point with independent-particle optics, 2 runs (20 atoms, 216 k-points, spin-polarised): 41 s (1 k-point for the optics, 82 empty bands) and 14 min (110 empty bands, k·p interpolation between the k-points) on 16 vCPUs (Intel Xeon).", "Together these used 4.4 vCPU-hours."]}}